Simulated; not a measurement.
{"series": "Ions by the loss of OH from MCl3(OH), in the gas", "what_changes": "the central atom, M", "about": "These values are gathered from the members' own records, and the series may have further members that aren't given here. A pair of members is compared in the methods that have both. The methods disagree on it if two put it in opposite orders, each by more than any stated margin, and it's otherwise too close to tell if one is within that margin. Signs are counted likewise. A percentage is null where the mean size is within the margin. Agreement between methods doesn't show that they're right.", "quantities": [{"quantity": "the threshold at 0 K of dissociative attachment, with the electron on what is lost, in eV", "methods_and_checks": ["A threshold is the least energy that an electron has to bring for the parts at rest, with no barrier or resonance calculated, and a negative one means that the step gives out energy. Single points in PySCF, in a triple-zeta basis with diffuse functions (quadruple zeta for CCSD(T)), on ωB97X-D3(BJ) structures, with a shared spin–orbit shift and, unless the value is vertical, zero-point energy. A member may never have been made. Each ion has the lowest form that any start reached. Other isomers weren't searched for, and may lie lower. Thresholds of attachment aren't checked against measurements."], "members": [{"member": "e⁻ + TiCl3(OH) → TiCl3 + OH⁻", "ωB97M-V": 2.48, "PBE0-D3(BJ)": 2.67, "r²SCAN-D4": 2.96, "B2GP-PLYP-D3(BJ)": 2.77, "CCSD(T)": 2.76}, {"member": "e⁻ + HfCl3(OH) → HfCl3 + OH⁻", "ωB97M-V": 4.08, "PBE0-D3(BJ)": 4.05, "r²SCAN-D4": 4.06, "B2GP-PLYP-D3(BJ)": 4.07, "CCSD(T)": 4.02}, {"member": "e⁻ + TaCl3(OH) → TaCl3 + OH⁻", "note": "The methods disagree on the spin of TaCl3: the triplet is lower in PBE0-D3(BJ), by up to 0.03 eV. The relaxed TaCl3 is taken as the singlet in every method. In ωB97M-V, TaCl3 is a mixture of spins (⟨S²⟩ is 0.43, against 0.00 for a pure singlet), and no energy is corrected for that.", "ωB97M-V": 3.1, "PBE0-D3(BJ)": 3.27, "r²SCAN-D4": 3.27, "B2GP-PLYP-D3(BJ)": 3.18, "CCSD(T)": 3.05}, {"member": "e⁻ + WCl3(OH) → WCl3 + OH⁻", "ωB97M-V": 2.46, "PBE0-D3(BJ)": 2.51, "r²SCAN-D4": 2.62, "B2GP-PLYP-D3(BJ)": 2.49, "CCSD(T)": 2.34}, {"member": "e⁻ + RuCl3(OH) → RuCl3 + OH⁻", "ωB97M-V": 0.88, "PBE0-D3(BJ)": 0.93, "r²SCAN-D4": 1.03, "B2GP-PLYP-D3(BJ)": 1.03, "CCSD(T)": 0.88}, {"member": "e⁻ + IrCl3(OH) → IrCl3 + OH⁻", "ωB97M-V": 0.68, "PBE0-D3(BJ)": 0.95, "r²SCAN-D4": 1.21, "B2GP-PLYP-D3(BJ)": 0.79, "CCSD(T)": 0.71}, {"member": "e⁻ + SiCl3(OH) → SiCl3 + OH⁻", "ωB97M-V": 3.85, "PBE0-D3(BJ)": 3.7, "r²SCAN-D4": 3.66, "B2GP-PLYP-D3(BJ)": 3.73, "CCSD(T)": 3.8}, {"member": "e⁻ + GeCl3(OH) → GeCl3 + OH⁻", "ωB97M-V": 2.41, "PBE0-D3(BJ)": 2.39, "r²SCAN-D4": 2.34, "B2GP-PLYP-D3(BJ)": 2.41, "CCSD(T)": 2.5}, {"member": "e⁻ + SnCl3(OH) → SnCl3 + OH⁻", "ωB97M-V": 1.89, "PBE0-D3(BJ)": 1.86, "r²SCAN-D4": 1.82, "B2GP-PLYP-D3(BJ)": 1.83, "CCSD(T)": 1.94}], "agreement": {"margin": 0.05, "all methods": {"on_each_member's_sign": {"agree": 9, "disagree": 0}, "on_each_pair's_order": {"agree": 33, "disagree": 2, "too_close_to_tell": 1}}, "PBE0-D3(BJ) against ωB97M-V": {"on_each_member's_sign": {"agree": 9, "disagree": 0}, "on_each_pair's_order": {"agree": 33, "disagree": 0, "too_close_to_tell": 3}, "mean_difference": 0.0556, "mean_absolute_difference_as_percent_of_the_mean_size": 4.4, "mean_absolute_difference_in_changes_between_members_as_percent_of_their_mean_size": 11.2}, "r²SCAN-D4 against ωB97M-V": {"on_each_member's_sign": {"agree": 9, "disagree": 0}, "on_each_pair's_order": {"agree": 33, "disagree": 1, "too_close_to_tell": 2}, "mean_difference": 0.127, "mean_absolute_difference_as_percent_of_the_mean_size": 8.4, "mean_absolute_difference_in_changes_between_members_as_percent_of_their_mean_size": 20.8}, "B2GP-PLYP-D3(BJ) against ωB97M-V": {"on_each_member's_sign": {"agree": 9, "disagree": 0}, "on_each_pair's_order": {"agree": 34, "disagree": 0, "too_close_to_tell": 2}, "mean_difference": 0.0522, "mean_absolute_difference_as_percent_of_the_mean_size": 3.9, "mean_absolute_difference_in_changes_between_members_as_percent_of_their_mean_size": 10.4}, "CCSD(T) against ωB97M-V": {"on_each_member's_sign": {"agree": 9, "disagree": 0}, "on_each_pair's_order": {"agree": 34, "disagree": 0, "too_close_to_tell": 2}, "mean_difference": 0.0189, "mean_absolute_difference_as_percent_of_the_mean_size": 3.3, "mean_absolute_difference_in_changes_between_members_as_percent_of_their_mean_size": 9.3}}}, {"quantity": "the threshold at 0 K of dissociative ionisation, in eV", "methods_and_checks": ["A threshold is the least energy that an electron has to bring for the parts at rest, with no barrier or resonance calculated, and a negative one means that the step gives out energy. Single points in PySCF, in a triple-zeta basis with diffuse functions (quadruple zeta for CCSD(T)), on ωB97X-D3(BJ) structures, with a shared spin–orbit shift and, unless the value is vertical, zero-point energy. A member may never have been made. Each ion has the lowest form that any start reached. Other isomers weren't searched for, and may lie lower. The check that follows covers only the members that are marked as within it. On 16 measured thresholds of dissociative ionisation (of halomethanes, three hydrides and three carbonyls), ωB97M-V is off by a mean of 0.25 eV (2.1%), which passes the limit of 3% that was set beforehand, as do its trends."], "members": [{"member": "e⁻ + TiCl3(OH) → TiCl3⁺ + OH + 2 e⁻", "ωB97M-V": 13.36, "PBE0-D3(BJ)": 13.23, "r²SCAN-D4": 13.24, "B2GP-PLYP-D3(BJ)": 13.27, "CCSD(T)": 13.4}, {"member": "e⁻ + HfCl3(OH) → HfCl3⁺ + OH + 2 e⁻", "ωB97M-V": 13.56, "PBE0-D3(BJ)": 13.38, "r²SCAN-D4": 13.45, "B2GP-PLYP-D3(BJ)": 13.56, "CCSD(T)": 13.6}, {"member": "e⁻ + TaCl3(OH) → TaCl3⁺ + OH + 2 e⁻", "ωB97M-V": 12.5, "PBE0-D3(BJ)": 12.36, "r²SCAN-D4": 12.37, "B2GP-PLYP-D3(BJ)": 12.42, "CCSD(T)": 12.42}, {"member": "e⁻ + WCl3(OH) → WCl3⁺ + OH + 2 e⁻", "note": "The singlet of WCl3⁺ lies too close to its triplet to be sure of its spin.", "ωB97M-V": 12.47, "PBE0-D3(BJ)": 12.31, "r²SCAN-D4": 12.3, "B2GP-PLYP-D3(BJ)": 12.36, "CCSD(T)": 12.37}, {"member": "e⁻ + RuCl3(OH) → RuCl3⁺ + OH + 2 e⁻", "ωB97M-V": 12.29, "PBE0-D3(BJ)": 11.99, "r²SCAN-D4": 11.89, "B2GP-PLYP-D3(BJ)": 12.06, "CCSD(T)": 12.17}, {"member": "e⁻ + IrCl3(OH) → IrCl3⁺ + OH + 2 e⁻", "note": "The quartet of IrCl3⁺ lies too close to its doublet to be sure of its spin.", "ωB97M-V": 11.97, "PBE0-D3(BJ)": 11.91, "r²SCAN-D4": 12.02, "B2GP-PLYP-D3(BJ)": 11.79, "CCSD(T)": 11.92}, {"member": "e⁻ + SiCl3(OH) → SiCl3⁺ + OH + 2 e⁻", "ωB97M-V": 13.31, "PBE0-D3(BJ)": 13.23, "r²SCAN-D4": 13.25, "B2GP-PLYP-D3(BJ)": 13.3, "CCSD(T)": 13.41}, {"member": "e⁻ + GeCl3(OH) → GeCl3⁺ + OH + 2 e⁻", "ωB97M-V": 12.6, "PBE0-D3(BJ)": 12.5, "r²SCAN-D4": 12.55, "B2GP-PLYP-D3(BJ)": 12.61, "CCSD(T)": 12.72}, {"member": "e⁻ + SnCl3(OH) → SnCl3⁺ + OH + 2 e⁻", "ωB97M-V": 12.27, "PBE0-D3(BJ)": 12.13, "r²SCAN-D4": 12.21, "B2GP-PLYP-D3(BJ)": 12.25, "CCSD(T)": 12.36}], "agreement": {"margin": 0.05, "all methods": {"on_each_member's_sign": {"agree": 9, "disagree": 0}, "on_each_pair's_order": {"agree": 31, "disagree": 1, "too_close_to_tell": 4}}, "PBE0-D3(BJ) against ωB97M-V": {"on_each_member's_sign": {"agree": 9, "disagree": 0}, "on_each_pair's_order": {"agree": 33, "disagree": 0, "too_close_to_tell": 3}, "mean_difference": -0.143, "mean_absolute_difference_as_percent_of_the_mean_size": 1.1, "mean_absolute_difference_in_changes_between_members_as_percent_of_their_mean_size": 11.8}, "r²SCAN-D4 against ωB97M-V": {"on_each_member's_sign": {"agree": 9, "disagree": 0}, "on_each_pair's_order": {"agree": 32, "disagree": 1, "too_close_to_tell": 3}, "mean_difference": -0.117, "mean_absolute_difference_as_percent_of_the_mean_size": 1.0, "mean_absolute_difference_in_changes_between_members_as_percent_of_their_mean_size": 20.0}, "B2GP-PLYP-D3(BJ) against ωB97M-V": {"on_each_member's_sign": {"agree": 9, "disagree": 0}, "on_each_pair's_order": {"agree": 33, "disagree": 0, "too_close_to_tell": 3}, "mean_difference": -0.0789, "mean_absolute_difference_as_percent_of_the_mean_size": 0.6, "mean_absolute_difference_in_changes_between_members_as_percent_of_their_mean_size": 15.0}, "CCSD(T) against ωB97M-V": {"on_each_member's_sign": {"agree": 9, "disagree": 0}, "on_each_pair's_order": {"agree": 32, "disagree": 0, "too_close_to_tell": 4}, "mean_difference": 0.00444, "mean_absolute_difference_as_percent_of_the_mean_size": 0.6, "mean_absolute_difference_in_changes_between_members_as_percent_of_their_mean_size": 16.9}}}, {"quantity": "the threshold at 0 K of dissociative attachment, with the electron on what remains, in eV", "methods_and_checks": ["A threshold is the least energy that an electron has to bring for the parts at rest, with no barrier or resonance calculated, and a negative one means that the step gives out energy. Single points in PySCF, in a triple-zeta basis with diffuse functions (quadruple zeta for CCSD(T)), on ωB97X-D3(BJ) structures, with a shared spin–orbit shift and, unless the value is vertical, zero-point energy. A member may never have been made. Each ion has the lowest form that any start reached. Other isomers weren't searched for, and may lie lower. Thresholds of attachment aren't checked against measurements."], "members": [{"member": "e⁻ + TiCl3(OH) → TiCl3⁻ + OH", "note": "ωB97M-V is 0.58 eV from CCSD(T) for this value, so the main value is unsure. CCSD(T) is unsure, since its triples move it by 0.94 eV for this value.", "ωB97M-V": 2.01, "PBE0-D3(BJ)": 2.22, "r²SCAN-D4": 2.74, "B2GP-PLYP-D3(BJ)": 2.51, "CCSD(T)": 2.58}, {"member": "e⁻ + HfCl3(OH) → HfCl3⁻ + OH", "ωB97M-V": 4.45, "PBE0-D3(BJ)": 4.43, "r²SCAN-D4": 4.57, "B2GP-PLYP-D3(BJ)": 4.48, "CCSD(T)": 4.36}, {"member": "e⁻ + TaCl3(OH) → TaCl3⁻ + OH", "note": "The doublet of TaCl3⁻ lies too close to its quartet to be sure of its spin.", "ωB97M-V": 3.54, "PBE0-D3(BJ)": 3.43, "r²SCAN-D4": 3.6, "B2GP-PLYP-D3(BJ)": 3.68, "CCSD(T)": 3.52}, {"member": "e⁻ + WCl3(OH) → WCl3⁻ + OH", "ωB97M-V": 2.32, "PBE0-D3(BJ)": 2.3, "r²SCAN-D4": 2.5, "B2GP-PLYP-D3(BJ)": 2.49, "CCSD(T)": 2.26}, {"member": "e⁻ + RuCl3(OH) → RuCl3⁻ + OH", "note": "CCSD(T) is unsure, since its triples move it by 0.86 eV for this value.", "ωB97M-V": -1.28, "PBE0-D3(BJ)": -1.08, "r²SCAN-D4": -0.73, "B2GP-PLYP-D3(BJ)": -0.89, "CCSD(T)": -1.16}, {"member": "e⁻ + IrCl3(OH) → IrCl3⁻ + OH", "note": "The quartet of IrCl3⁻ lies too close to its doublet to be sure of its spin.", "ωB97M-V": -1.17, "PBE0-D3(BJ)": -0.74, "r²SCAN-D4": -0.28, "B2GP-PLYP-D3(BJ)": -0.83, "CCSD(T)": -0.97}, {"member": "e⁻ + SiCl3(OH) → SiCl3⁻ + OH", "ωB97M-V": 2.53, "PBE0-D3(BJ)": 2.48, "r²SCAN-D4": 2.58, "B2GP-PLYP-D3(BJ)": 2.62, "CCSD(T)": 2.67}, {"member": "e⁻ + GeCl3(OH) → GeCl3⁻ + OH", "ωB97M-V": 0.24, "PBE0-D3(BJ)": 0.23, "r²SCAN-D4": 0.24, "B2GP-PLYP-D3(BJ)": 0.34, "CCSD(T)": 0.43}, {"member": "e⁻ + SnCl3(OH) → SnCl3⁻ + OH", "ωB97M-V": -0.49, "PBE0-D3(BJ)": -0.55, "r²SCAN-D4": -0.54, "B2GP-PLYP-D3(BJ)": -0.56, "CCSD(T)": -0.41}], "agreement": {"margin": 0.05, "all methods": {"on_each_member's_sign": {"agree": 9, "disagree": 0}, "on_each_pair's_order": {"agree": 33, "disagree": 3}}, "PBE0-D3(BJ) against ωB97M-V": {"on_each_member's_sign": {"agree": 9, "disagree": 0}, "on_each_pair's_order": {"agree": 36, "disagree": 0}, "mean_difference": 0.0633, "mean_absolute_difference_as_percent_of_the_mean_size": 6.2, "mean_absolute_difference_in_changes_between_members_as_percent_of_their_mean_size": 7.7}, "r²SCAN-D4 against ωB97M-V": {"on_each_member's_sign": {"agree": 9, "disagree": 0}, "on_each_pair's_order": {"agree": 33, "disagree": 3}, "mean_difference": 0.281, "mean_absolute_difference_as_percent_of_the_mean_size": 14.6, "mean_absolute_difference_in_changes_between_members_as_percent_of_their_mean_size": 15.7}, "B2GP-PLYP-D3(BJ) against ωB97M-V": {"on_each_member's_sign": {"agree": 9, "disagree": 0}, "on_each_pair's_order": {"agree": 35, "disagree": 0, "too_close_to_tell": 1}, "mean_difference": 0.188, "mean_absolute_difference_as_percent_of_the_mean_size": 10.1, "mean_absolute_difference_in_changes_between_members_as_percent_of_their_mean_size": 8.7}, "CCSD(T) against ωB97M-V": {"on_each_member's_sign": {"agree": 9, "disagree": 0}, "on_each_pair's_order": {"agree": 35, "disagree": 1}, "mean_difference": 0.126, "mean_absolute_difference_as_percent_of_the_mean_size": 8.2, "mean_absolute_difference_in_changes_between_members_as_percent_of_their_mean_size": 8.6}}}]}